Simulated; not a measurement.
{"formula": "ScAl3", "space_group": "Pm-3m", "property": "the elastic constants, and the bulk, shear and Young's moduli", "method": {"name": "small strains, starting from the crystal as relaxed in revTPSS", "program": "VASP 6.6.1", "run_in": "revTPSS", "as_run": ["VASP strained the relaxed crystal, in revTPSS."], "in_general": "The cell is strained slightly along each independent direction, its atoms are relaxed, and the elastic constants are read from the stresses, in the ground state's own method and magnetic order. The moduli are Hill's means for a dense polycrystal at 0 K. They say how a perfect crystal gives at first, and nothing of when it yields or breaks. Our DFT code, VASP or ABINIT gives the forces and stresses, and our own scripts fit the constants to them. Outside our DFT code they also relax the atoms, and they correct VASP's stress for its cutoff."}, "notes": ["VASP strained the relaxed crystal, in revTPSS."], "structure": {"cell": {"a": 4.078}, "sites": [["Sc", "1a", 0, 0, 0], ["Al", "3c", 0, 0.5, 0.5]], "relaxed_in": "revTPSS", "starting_structure": "a calculated one from the Materials Project"}, "values": {"bulk_modulus_in_GPa": 93, "shear_modulus_in_GPa": 77, "Young's_modulus_in_GPa": 181}, "notes_on_the_results": {"notes": ["Elastic constants in GPa (atoms relaxed under strains of about 2%): C₁₁ = 192, C₁₂ = 43.9, C₄₄ = 79.1.", "A polycrystal, by Hill's mean: bulk modulus 93.2 GPa, shear modulus 77.0 GPa, Young's modulus 181 GPa, Poisson's ratio 0.18."]}, "run_times": {"this_calculation": ["The learned potential PET-OMat, finite-difference Hessian to precondition DFT's relaxation, 2 runs (4 atoms): 1 s each on 4 vCPUs (Intel Xeon).", "VASP, revTPSS relaxation in a fixed cell for the elastic constants, 2 runs (4 atoms, 18×18×18 k-mesh, 1 step): 2.7 to 3.1 min each on 16 vCPUs (AMD EPYC).", "Together these used 93 vCPU-minutes."]}}